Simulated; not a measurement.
{"formula": "Bi3Zn2Ta3O14", "space_group": "R-3m", "property": "infrared spectrum", "method": {"name": "r²SCAN, from the harmonic vibrations at Γ and the Born charges", "program": "dft", "known_error": "In our tests of r²SCAN on 200 measured infrared and Raman lines of 41 crystals, half of the frequencies were within 1.6% and nine in ten within 7%, soft ones worst, but no intensity was compared with a measurement."}, "notes": ["By symmetry, the optical modes are 5A1g + 7Eg, seen in Raman spectra alone; 10A2u + 14Eu, seen in infrared spectra alone; and 4A1u + 2A2g, seen in neither.", "Only a few kinds of bond are examined in naming a mode's motion, so it may also stretch others.", "The lines are at their harmonic, transverse frequencies, and a negative one is imaginary. Stability away from Γ wasn't calculated. Intensities are areas, averaged over directions and for a mole of the formula as it's written. A relative one has the largest as 100, and is null where symmetry forbids the line. Brackets give the direction of the field that is absorbed. Only the main shares of the kinetic energy are given.", "The values leave out spin–orbit coupling.", "The remaining notes are on the crystal's structure and ground state.", "With spin–orbit coupling a gap in r²SCAN is usually too narrow, so it needn't be nearer the real one than the gap without."], "caution": "Some of these results are doubtful; see the notes after them.", "values": {"infrared_active_lines": 24, "strongest_line_cm-1": null, "as_calculated_for_the_unstable_structure": {"strongest_line_cm-1": 82, "its_intensity_km_per_mol": 4885, "total_intensity_km_per_mol": 33840, "highest_polar_longitudinal_frequency_cm-1": 715, "lines": [{"frequency_cm-1": -131, "symmetry": "Eu (⊥ c)", "relative_intensity": 82, "raman_active": false, "kinetic_energy": "O 59%, Bi 29%"}, {"frequency_cm-1": -98, "symmetry": "A2u (∥ c)", "relative_intensity": 92, "raman_active": false, "kinetic_energy": "O 59%, Bi 39%"}, {"frequency_cm-1": -88, "symmetry": "A1u", "relative_intensity": null, "raman_active": false, "kinetic_energy": "Bi 90%"}, {"frequency_cm-1": -87, "symmetry": "Eu (⊥ c)", "relative_intensity": 27, "raman_active": false, "kinetic_energy": "Zn 54%, O 29%, Bi 15%"}, {"frequency_cm-1": -67, "symmetry": "Eu (⊥ c)", "relative_intensity": 0, "raman_active": false, "kinetic_energy": "Bi 61%, Zn 27%"}, {"frequency_cm-1": 34, "symmetry": "Eu (⊥ c)", "relative_intensity": 1, "raman_active": false, "kinetic_energy": "Bi 54%, Ta 40%"}, {"frequency_cm-1": 57, "symmetry": "A1u", "relative_intensity": null, "raman_active": false, "kinetic_energy": "Ta 97%"}, {"frequency_cm-1": 82, "symmetry": "Eu (⊥ c)", "relative_intensity": 100, "raman_active": false, "kinetic_energy": "Ta 37%, O 29%, Bi 25%"}, {"frequency_cm-1": 92, "symmetry": "A2u (∥ c)", "relative_intensity": 3, "raman_active": false, "kinetic_energy": "Bi 36%, Ta 27%, O 22%"}, {"frequency_cm-1": 97, "symmetry": "Eu (⊥ c)", "relative_intensity": 0, "raman_active": false, "kinetic_energy": "Bi 38%, O 27%, Ta 23%"}, {"frequency_cm-1": 121, "symmetry": "A2u (∥ c)", "relative_intensity": 12, "raman_active": false, "kinetic_energy": "Zn 81%, O 17%"}, {"frequency_cm-1": 126, "symmetry": "Eu (⊥ c)", "relative_intensity": 57, "raman_active": false, "kinetic_energy": "Ta 40%, Zn 30%, O 28%"}, {"frequency_cm-1": 151, "symmetry": "A2u (∥ c)", "relative_intensity": 4, "raman_active": false, "kinetic_energy": "O 40%, Bi 31%, Ta 17%"}, {"frequency_cm-1": 168, "symmetry": "Eu (⊥ c)", "relative_intensity": 2, "raman_active": false, "kinetic_energy": "O 76%"}, {"frequency_cm-1": 171, "symmetry": "Eg", "relative_intensity": null, "raman_active": true, "kinetic_energy": "O 100%"}, {"frequency_cm-1": 193, "symmetry": "Eu (⊥ c)", "relative_intensity": 33, "raman_active": false, "kinetic_energy": "Zn 32%, Ta 32%, O 30%"}, {"frequency_cm-1": 209, "symmetry": "A1u", "relative_intensity": null, "raman_active": false, "kinetic_energy": "O 91%"}, {"frequency_cm-1": 210, "symmetry": "A1g", "relative_intensity": null, "raman_active": true, "kinetic_energy": "O 100%"}, {"frequency_cm-1": 211, "symmetry": "A2u (∥ c)", "relative_intensity": 0, "raman_active": false, "kinetic_energy": "Zn 41%, Bi 34%, O 25%"}, {"frequency_cm-1": 224, "symmetry": "Eu (⊥ c)", "relative_intensity": 10, "raman_active": false, "kinetic_energy": "O 70%, Ta 19%"}, {"frequency_cm-1": 266, "symmetry": "A2u (∥ c)", "relative_intensity": 3, "raman_active": false, "kinetic_energy": "Ta 47%, O 44%"}, {"frequency_cm-1": 272, "symmetry": "Eu (⊥ c)", "relative_intensity": 1, "raman_active": false, "kinetic_energy": "O 77%"}, {"frequency_cm-1": 279, "symmetry": "A2u (∥ c)", "relative_intensity": 39, "raman_active": false, "kinetic_energy": "Ta 60%, O 27%"}, {"frequency_cm-1": 282, "symmetry": "Eg", "relative_intensity": null, "raman_active": true, "kinetic_energy": "O 100%"}, {"frequency_cm-1": 303, "symmetry": "A2g", "relative_intensity": null, "raman_active": false, "kinetic_energy": "O 100%"}, {"frequency_cm-1": 311, "symmetry": "Eg", "relative_intensity": null, "raman_active": true, "kinetic_energy": "O 100%"}, {"frequency_cm-1": 339, "symmetry": "A2u (∥ c)", "relative_intensity": 11, "raman_active": false, "kinetic_energy": "O 82%"}, {"frequency_cm-1": 346, "symmetry": "Eu (⊥ c)", "relative_intensity": 33, "raman_active": false, "kinetic_energy": "O 51%, Ta 41%"}, {"frequency_cm-1": 364, "symmetry": "Eg", "relative_intensity": null, "raman_active": true, "kinetic_energy": "O 100%"}, {"frequency_cm-1": 414, "symmetry": "A1g", "relative_intensity": null, "raman_active": true, "kinetic_energy": "O 100%"}, {"frequency_cm-1": 452, "symmetry": "Eg", "relative_intensity": null, "raman_active": true, "kinetic_energy": "O 100%"}, {"frequency_cm-1": 468, "symmetry": "A1g", "relative_intensity": null, "raman_active": true, "kinetic_energy": "O 100%"}, {"frequency_cm-1": 473, "symmetry": "A2u (∥ c)", "relative_intensity": 52, "raman_active": false, "kinetic_energy": "O 97%", "motion": "stretches Ta–O"}, {"frequency_cm-1": 535, "symmetry": "Eu (⊥ c)", "relative_intensity": 44, "raman_active": false, "kinetic_energy": "O 94%", "motion": "stretches Ta–O"}, {"frequency_cm-1": 555, "symmetry": "A1g", "relative_intensity": null, "raman_active": true, "kinetic_energy": "O 100%", "motion": "stretches Zn–O"}, {"frequency_cm-1": 567, "symmetry": "A2u (∥ c)", "relative_intensity": 15, "raman_active": false, "kinetic_energy": "O 72%, Zn 27%", "motion": "stretches Zn–O"}, {"frequency_cm-1": 587, "symmetry": "Eu (⊥ c)", "relative_intensity": 71, "raman_active": false, "kinetic_energy": "O 98%", "motion": "stretches Ta–O"}, {"frequency_cm-1": 590, "symmetry": "Eg", "relative_intensity": null, "raman_active": true, "kinetic_energy": "O 100%", "motion": "stretches Ta–O"}, {"frequency_cm-1": 623, "symmetry": "A1u", "relative_intensity": null, "raman_active": false, "kinetic_energy": "O 99%", "motion": "stretches Ta–O"}, {"frequency_cm-1": 676, "symmetry": "A2g", "relative_intensity": null, "raman_active": false, "kinetic_energy": "O 100%", "motion": "stretches Ta–O"}, {"frequency_cm-1": 733, "symmetry": "A1g", "relative_intensity": null, "raman_active": true, "kinetic_energy": "O 100%", "motion": "stretches Ta–O"}, {"frequency_cm-1": 891, "symmetry": "Eg", "relative_intensity": null, "raman_active": true, "kinetic_energy": "O 100%", "motion": "stretches Ta–O"}]}}, "structure": {"cell": {"a": 7.488, "c": 17.458}, "sites": [["Bi", "9d", 0.5, 0, 0.5], ["Zn", "3a", 0, 0, 0], ["Zn", "3b", 0, 0, 0.5], ["Ta", "9e", 0.5, 0, 0], ["O", "6c", 0, 0, 0.1066], ["O", "18h", 0.1275, 0.8725, 0.6837], ["O", "18h", 0.1476, 0.8524, 0.4451]], "relaxed_in": "r²SCAN", "starting_structure": "a calculated one from the Materials Project"}, "ground_state": {"method": "r²SCAN", "program": "dft", "energy_above_hull_meV_per_atom": 64, "magnetic_order": "none"}, "notes_on_the_results": {"notes": ["The second strongest line, at 98i cm⁻¹, is 92% as strong as the strongest, so a small error could make them change places. No line or strength counts as a value, since the structure is unstable.", "The Born charges, as means over directions and each element's atoms, are 4.99 for Bi, 2.51 for Zn, 7.87 for Ta and −3.12 for O. A line's dipole needn't follow from the mean Born charges, since their principal values run from 2.05 to 2.94 for Zn, from 6.52 to 9.72 for Ta and from −5.57 to −1.70 for O.", "An imaginary frequency means that in r²SCAN the crystal would distort along that vibration. Moving the atoms along the vibration at 131i cm⁻¹ would lower the space group to Cm or C2, or further, depending on how its components are combined.", "The remaining notes are on the crystal's structure and ground state.", "Without spin–orbit coupling, a wide gap in r²SCAN of an oxide of Bi is typically within about 10% of the measured edge of absorption."]}, "run_times": {"this_property": ["r²SCAN DFPT Γ-point phonons, permittivity and Born charges with their ground state (22 atoms, 4×4×4 k-mesh, further k-points of its own for the field's response): 1.7 min on 16 vCPUs (Intel Xeon)."]}}